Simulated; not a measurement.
{"formula": "K3NO4", "space_group": "Pnma", "property": "Seebeck coefficient against doping and temperature", "of": {"carriers": "electrons"}, "method": {"name": "Boltzmann equation at a constant relaxation time, on r²SCAN's bands with spin–orbit coupling", "program": "The DFT code and BoltzTraP2 26.3.1", "known_error": "In our only tests with gaps over 1 eV in r²SCAN, on three oxides and TiCoSb, whose gaps reach 2.2 eV, it fell short of all 14 measured coefficients, typically by a third. Our checks add no k-points between the lines that a note describes, so a value can occasionally be off by several times what they show, above all where many bands cross near an edge, as in a supercell."}, "notes": ["Each mass is that of one parabolic band with as many electrons and the same conductivity or Seebeck coefficient.", "The values without an axis are for grains of all orientations side by side.", "While one sign of carrier conducts, the coefficient depends on how the relaxation time changes with energy, and not on its length. The second set of values has scattering in proportion to the density of states, which in doped crystals missed measurements by more, nearly always falling short, and sometimes had the wrong sign.", "The highest power factor is sought among the dopings of 10¹⁷ to 10²¹ per cm³ that give the coefficient the carriers' own sign, and leave the Fermi level within 0.5 eV of the gap.", "Doping only moves the Fermi level in the static crystal's bands, which is crude at 10²¹ per cm³. Phonon drag and polarons are left out, and whether the crystal can be so doped or so heated isn't calculated.", "The remaining notes are on the crystal's structure and ground state.", "The gap in r²SCAN is typically 20 to 30% too narrow, by our tests."], "caution": "Some of these results are doubtful; see the notes after them.", "values": {"net_doping_per_cm3": [1e+18, 1e+19, 1e+20, 1e+21], "seebeck_coefficient_microvolt_per_K": {"300 K": [-422, -230, -78, null], "600 K": [-513, -317, -139, null], "900 K": [-567, -370, -184, null]}, "seebeck_coefficient_with_scattering_by_density_of_states_microvolt_per_K": {"300 K": [-376, -187, -50, null], "600 K": [-463, -268, -97, null], "900 K": [-514, -317, -134, null]}, "seebeck_coefficient_by_axis_microvolt_per_K": {"a": {"300 K": [-422, -230, -77, null], "600 K": [-512, -316, -137, null], "900 K": [-564, -367, -180, null]}, "b": {"300 K": [-423, -230, -79, null], "600 K": [-514, -318, -140, null], "900 K": [-570, -373, -187, null]}, "c": {"300 K": [-423, -230, -78, null], "600 K": [-513, -317, -139, null], "900 K": [-567, -370, -183, null]}}, "conductivity_over_relaxation_time_1e18_per_ohm_m_s": {"300 K": [0.048, 0.47, 4.5, null], "600 K": [0.046, 0.46, 4.4, null], "900 K": [0.044, 0.43, 4.2, null]}, "conductivity_over_relaxation_time_by_axis_1e18_per_ohm_m_s": {"a": {"300 K": [0.045, 0.45, 4.2, null], "600 K": [0.043, 0.43, 4.1, null], "900 K": [0.04, 0.4, 3.9, null]}, "b": {"300 K": [0.048, 0.47, 4.5, null], "600 K": [0.046, 0.46, 4.4, null], "900 K": [0.044, 0.44, 4.2, null]}, "c": {"300 K": [0.051, 0.5, 4.8, null], "600 K": [0.049, 0.48, 4.6, null], "900 K": [0.046, 0.46, 4.5, null]}}, "fermi_level_above_the_conduction_band_bottom_eV": {"300 K": [-0.06, 0.0, 0.13, null], "600 K": [-0.18, -0.06, 0.11, null], "900 K": [-0.32, -0.14, 0.08, null]}, "conductivity_mass_in_electron_masses": {"300 K": [0.59, 0.59, 0.62, null], "600 K": [0.62, 0.62, 0.64, null], "900 K": [0.65, 0.65, 0.67, null]}, "seebeck_mass_in_electron_masses": {"300 K": [0.57, 0.58, 0.58, null], "600 K": [0.58, 0.58, 0.59, null], "900 K": [0.59, 0.59, 0.6, null]}, "highest_power_factor_over_relaxation_time_1e10_W_per_m_K2_s": {"300 K": 3.1, "600 K": 8.4, "900 K": 15}, "doping_at_that_power_factor_per_cm3": {"300 K": 4e+19, "600 K": 1e+20, "900 K": 2e+20}, "seebeck_coefficient_at_that_power_factor_microvolt_per_K": {"300 K": -137, "600 K": -136, "900 K": -141}, "gap_of_these_bands_eV": 4.47}, "structure": {"cell": {"a": 10.86, "b": 7.934, "c": 5.679}, "sites": [["K", "4c", 0.0685, 0.25, 0.1252], ["K", "8d", 0.1435, 0.0081, 0.6761], ["N", "4c", 0.384, 0.25, 0.7874], ["O", "4c", 0.2728, 0.25, 0.9074], ["O", "4c", 0.4797, 0.25, 0.9505], ["O", "8d", 0.1077, 0.6062, 0.1497]], "relaxed_in": "r²SCAN", "starting_structure": "a measured one from the Crystallography Open Database"}, "ground_state": {"method": "r²SCAN", "program": "dft", "energy_above_hull_meV_per_atom": 0, "magnetic_order": "none"}, "notes_on_the_results": {"notes": ["The bands have a gap of 4.47 eV, against a gap of 4.47 eV without spin–orbit coupling.", "Within 0.3 eV of their bottom, the conduction bands have minima at Γ (one valley).", "The sums count the calculated bands' states within 1.2 eV of the band edges, with BoltzTraP2's limit on the Fermi function's argument (fd._FD_XMAX) set to 60. For the second set, our script finds the mean squared velocity at each energy in bins of 0.005 meV, on up to eight randomly shifted k-meshes.", "BoltzTraP2 interpolated the bands from 206 k-points that symmetry leaves distinct, and misses further points near the edges by about 1 meV. The crystal's lattice planes lie up to 10.9 Å apart, so each k-point near a band edge was put on a line of 12 across the zone, at right angles to those planes. As a check, the sums were repeated with lines of half as many, and with a Fourier series that is smoother from one line to the next, each time with other random shifts. That changes the given tables of Seebeck coefficients and conductivities by 5% or less, with a coefficient's size taken as at least 86 μV/K and at most 500.", "A null Seebeck coefficient at one doping is where the Fermi level would lie over 0.5 eV beyond the gap, which wasn't calculated."]}, "run_times": {"this_property": ["r²SCAN+SOC single point with band energies, 3 runs (32 atoms, 24 k-points): from 46 s (bands at 24 k-points) to 1.7 min (bands at 53 k-points) on 16 vCPUs (Intel Xeon), summing to 3.4 min.", "r²SCAN+SOC single point with band energies (32 atoms, 24 k-points, bands at 142 k-points): 1.8 min on 16 vCPUs (Intel Xeon).", "BoltzTraP2, band interpolation and Boltzmann transport, 3 runs (32 atoms, 16 bands): from 32 s to 33 s (both of those: 206 irreducible k-points) on 4 vCPUs (Intel Xeon), summing to 98 s.", "BoltzTraP2, band interpolation and search for valleys (32 atoms, 16 bands, 70 irreducible k-points): 3 s on 4 vCPUs (AMD EPYC).", "Together these used 89 vCPU-minutes."]}}